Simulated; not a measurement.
{"property": "core-level binding energies and their shifts (XPS)", "surface": "bare Ir(111)", "species": "What this step leaves on the surface.", "step": "Dissociative adsorption, on bare Ir(111): RuCp₂ dissociates at its bond to Cp", "equation": "RuCp₂ → Ru(C₅H₅)* + C₅H₅*", "notation": "A star marks what is bound to the surface. Cp is cyclopentadienyl.", "molecules": ["RuCp₂, bis(cyclopentadienyl)ruthenium"], "structure_from": "r²SCAN+rVV10 in our DFT code relaxed it, after a search with a learned potential. In that functional the step's energy is -3.15 eV, where a negative one is downhill. That doesn't show that the step occurs, and the product may have lower forms.", "series": ["Core levels after a step on several surfaces: RuCp₂ dissociates at its bond to Cp, changing the surface", "Core levels after a step on bare Ir(111): M(C₅H₅)₂ dissociates at its bond to Cp, changing the central atom M", "Core levels after a step on bare Ir(111): RuL₂ dissociates at its bond to L, changing the ligand L"], "slab": "The slab was cut from the bulk crystal, with 4 atomic layers. The lowest 2 are held at the bulk's places. Here its cell has 64 Ir, Ru, 10 C and 10 H in all, on 1.02 nm², which makes 0.98 of the added species per nm².", "definition": "A binding energy is the energy that takes one electron out of that atom's core shell, with the other electrons relaxed and the nuclei held, as in the main line of an X-ray photoelectron spectrum (XPS). It counts from the Fermi level. For a shift from a gas, the clean face's work function is added. A shift is this line less the other, so that a positive one is a higher binding energy. Its initial-state part is the change in the depth of the shell's Kohn–Sham level without a hole, and its final-state part is the rest, which is negative where the hole is better screened. Satellites, multiplets and vibrations are left out.", "method": "Plane-wave PAW DFT in VASP 6.6.1, in r²SCAN, RPBE and PBEsol, all on that one structure, with a cutoff of 450 eV, real-space projectors, Gaussian smearing of 0.15 eV, a shifted 3×3 mesh, and the Coulomb kernel cut off across the vacuum. The PAW files are Ir, Ru, C and H. Each energy is the difference of two self-consistent total energies, with and without the hole (ΔSCF). The hole is spherical and has no spin, and the rest of the core is frozen. The runs have no spin. The electron goes to the Fermi level. Our own classical correction, for a charge and its mirror image with the calculated dipole, takes out the repulsion of the hole's periodic images. Charges are Bader's, from critic2, and count the hole's own. They're only a rough guide to a shift, since a hole makes its atom's basin swell, and the border between two atoms of one element moves easily. So a species' gain of Bader electrons overstates what the hole draws from the slab, most of all where its atom is bonded to the surface. A bond here is a distance within about 0.4 Å of the sum of two covalent radii.", "scale": "The calculation gives only differences, so each functional is made to match one measured line of each element, which no shift depends on: Ru 3d5/2 at 280 eV from the Fermi level in ruthenium (as given by the X-Ray Data Booklet); C 1s at 290.84 eV in CH4 gas (as given by Wang and Chong, 2025); Ir 4f7/2 at 60.8 eV from the Fermi level in iridium (as given by the X-Ray Data Booklet).", "known_errors": "Our lab check was on faces of metals, clean and with atoms or small molecules. r²SCAN missed 19 measured shifts of the substrate's own top atoms by 0.07 eV on average, or 20% of their mean size (RPBE by 0.06 eV and PBEsol by 0.06 eV), and by 0.1 at most, and had the right sign in 15 of the 15 of 0.2 eV or more. It missed 34 binding energies by 0.20 eV on average, or 0.05% (RPBE by 0.26 eV and PBEsol by 0.27 eV), and by 0.7 at most. In a change of those from one species or surface to another it missed by 0.29 eV, or 23% of the changes' mean size. That met our own marks. It had no case like this one, with such a species on this sort of substrate, so these values' errors may be larger. A transition metal's own line in a compound is less sure: r²SCAN missed 6 measured shifts of Ti, Cr, Fe and Co between gases by 0.45 eV on average, or 18% (HSE06 by 0.30 eV). The scale of Ru is set in a metallic crystal, and carries over to other materials less well. On such scales r²SCAN's binding energies of gases were off from measurements by -0.1 to +0.1 eV for Sn, -1.2 to -0.3 eV for Ti, -1.1 to -0.3 eV for Cr, +0.3 to +0.4 eV for Fe and +0.2 to +0.9 eV for Co (at most 0.3%), and no other element was tested. A distance between such a line and another element's has that error too, and shifts between like compounds should be surer. On the molecules by which we chose the PAW files, r²SCAN's shifts differed on average from those of all-electron PySCF, whose whole core relaxes, by 0.34 eV for Ru (5%; 3 molecules; 0.07 eV in the final-state part alone) and 0.05 eV for C (1%; 10 molecules; 0.03 eV in the final-state part alone). No all-electron calculation has tested the frozen core of Ir. In tests on Al, Cu or Ru, a line moved by 0.02 eV on average and 0.07 at most with the holes twice as far apart, at the same coverage (6 holes, in PBEsol); by 0.01 eV on average and 0.02 at most with a finer k-mesh (6 holes, in PBEsol); by 0.04 eV on average and 0.14 at most with a cutoff of 600 eV and exact projectors (6 holes, in r²SCAN). At the top of a tall species the holes' distance moved one by 0.11 eV. No thicker slab of a metal was tested. No shift of a surface species from a free molecule was checked against measurements, and such a one also has the error of the face's vacuum level. The lines are for this coverage, and include the field of the species in the other cells. In three PBEsol tests outside metals, a quarter of the coverage moved a line by 0.14 to 0.37 eV, or 14 to 27% of the species' change to the vacuum level. A line also depends on its structure: bonds 0.02 Å shorter moved one molecule's Hf 4f by 0.22 eV.", "substrate": {"about": "Its own lines are of a hole in a supercell of 64 atoms of the bulk crystal, at the slab's calculated lattice. The scales' crystals have lattices of their own, so even a pure metal's line can differ a little from the one that sets its scale.", "binding_energy_eV": {"Ir 4f7/2": {"r²SCAN": 60.81, "RPBE": 60.81, "PBEsol": 60.81}}, "clean_face's_work_function_eV": {"r²SCAN": 5.56, "RPBE": 5.35, "PBEsol": 5.64}, "work_function_with_the_species_in_r²SCAN_eV": 3.94}, "lines": [{"line": "Ru 3d5/2", "atom": "Ru1", "which_is": "Ru in C5H5Ru, bonded to 5 C, and to 3 Ir of the surface", "atoms_like_it_with_itself": 1, "bond_lengths_ang": {"C": [2.23, 2.23, 2.23, 2.24, 2.24], "surface Ir": [2.48, 2.49, 2.5]}, "height_over_the_clean_face's_outermost_heavy_atom_ang": 1.9, "binding_energy_eV": {"r²SCAN": 279.72, "RPBE": 279.7, "PBEsol": 279.69}, "shifts": [{"from": "free RuCp2's Ru bonded to 10 C", "eV": {"r²SCAN": -0.49, "RPBE": -0.61, "PBEsol": -0.38}, "initial-state_part_in_r²SCAN_eV": 2.79, "final-state_part_in_r²SCAN_eV": -3.28}], "in_r²SCAN": {"bader_charge_without_and_with_the_hole_e": [0.43, 0.1], "species'_gain_of_bader_electrons_with_the_hole": 1.18, "correction_for_the_hole's_images_already_included_eV": 0.0}}, {"line": "C 1s", "atom": "C2", "which_is": "C in C5H5, bonded to H and 2 C, and to Ir of the surface", "atoms_like_it_with_itself": 1, "bond_lengths_ang": {"H": [1.09], "C": [1.49, 1.49], "surface Ir": [2.11]}, "height_over_the_clean_face's_outermost_heavy_atom_ang": 2.1, "binding_energy_eV": {"r²SCAN": 283.91, "RPBE": 283.98, "PBEsol": 284.06}, "shifts": [{"from": "free RuCp2's C bonded to H, 2 C and Ru", "eV": {"r²SCAN": -0.61, "RPBE": -0.69, "PBEsol": -0.51}, "initial-state_part_in_r²SCAN_eV": 1.78, "final-state_part_in_r²SCAN_eV": -2.39}], "in_r²SCAN": {"bader_charge_without_and_with_the_hole_e": [-0.06, -1.07], "species'_gain_of_bader_electrons_with_the_hole": 0.91, "correction_for_the_hole's_images_already_included_eV": 0.0}}, {"line": "C 1s", "atom": "C3", "which_is": "C in C5H5, bonded to H and 2 C, and to Ir of the surface", "atoms_like_it_with_itself": 4, "bond_lengths_ang": {"H": [1.08], "C": [1.43, 1.49], "surface Ir": [2.18]}, "height_over_the_clean_face's_outermost_heavy_atom_ang": 2.2, "binding_energy_eV": {"r²SCAN": 284.31, "RPBE": 284.34, "PBEsol": 284.42}, "shifts": [{"from": "free RuCp2's C bonded to H, 2 C and Ru", "eV": {"r²SCAN": -0.21, "RPBE": -0.33, "PBEsol": -0.15}, "initial-state_part_in_r²SCAN_eV": 2.23, "final-state_part_in_r²SCAN_eV": -2.44}], "in_r²SCAN": {"bader_charge_without_and_with_the_hole_e": [-0.09, -1.15], "species'_gain_of_bader_electrons_with_the_hole": 0.89, "correction_for_the_hole's_images_already_included_eV": 0.0}}, {"line": "C 1s", "atom": "C4", "which_is": "C in C5H5Ru, bonded to H, 2 C and Ru", "atoms_like_it_with_itself": 5, "bond_lengths_ang": {"H": [1.08], "C": [1.42, 1.43], "Ru": [2.23]}, "height_over_the_clean_face's_outermost_heavy_atom_ang": 3.8, "binding_energy_eV": {"r²SCAN": 284.52, "RPBE": 284.51, "PBEsol": 284.59}, "shifts": [{"from": "free RuCp2's C bonded to H, 2 C and Ru", "eV": {"r²SCAN": 0.0, "RPBE": -0.15, "PBEsol": 0.02}, "initial-state_part_in_r²SCAN_eV": 2.16, "final-state_part_in_r²SCAN_eV": -2.16}], "in_r²SCAN": {"bader_charge_without_and_with_the_hole_e": [-0.19, -1.24], "species'_gain_of_bader_electrons_with_the_hole": 0.88, "range_of_the_like_atoms'_initial-state_shifts_from_this_one_eV": [-0.05, 0.01], "correction_for_the_hole's_images_already_included_eV": -0.03}}, {"line": "Ir 4f7/2", "atom": "Ir5", "which_is": "surface Ir bonded to 9 Ir, and to 2 C of the species", "atoms_like_it_with_itself": 2, "bond_lengths_ang": {"Ir": "2.64 to 2.83", "species C": [2.18, 2.21]}, "height_over_the_clean_face's_outermost_heavy_atom_ang": 0.2, "binding_energy_eV": {"r²SCAN": 60.65, "RPBE": 60.66, "PBEsol": 60.65}, "shifts": [{"from": "the substrate's own line", "eV": {"r²SCAN": -0.15, "RPBE": -0.15, "PBEsol": -0.16}, "initial-state_part_in_r²SCAN_eV": -0.36, "final-state_part_in_r²SCAN_eV": 0.21}], "in_r²SCAN": {"bader_charge_without_and_with_the_hole_e": [0.06, -0.1], "correction_for_the_hole's_images_already_included_eV": 0.0}}, {"line": "Ir 4f7/2", "atom": "Ir6", "which_is": "surface Ir bonded to 9 Ir, and to Ru of the species", "atoms_like_it_with_itself": 3, "bond_lengths_ang": {"Ir": "2.63 to 2.88", "species Ru": [2.5]}, "height_over_the_clean_face's_outermost_heavy_atom_ang": 0.1, "binding_energy_eV": {"r²SCAN": 60.52, "RPBE": 60.52, "PBEsol": 60.53}, "shifts": [{"from": "the substrate's own line", "eV": {"r²SCAN": -0.29, "RPBE": -0.29, "PBEsol": -0.27}, "initial-state_part_in_r²SCAN_eV": -0.28, "final-state_part_in_r²SCAN_eV": -0.01}], "in_r²SCAN": {"bader_charge_without_and_with_the_hole_e": [-0.13, -0.29], "correction_for_the_hole's_images_already_included_eV": 0.0}}, {"line": "Ir 4f7/2", "atom": "Ir7", "which_is": "surface Ir bonded to 9 Ir, and to C of the species", "atoms_like_it_with_itself": 1, "bond_lengths_ang": {"Ir": "2.68 to 2.77", "species C": [2.11]}, "height_over_the_clean_face's_outermost_heavy_atom_ang": 0.1, "binding_energy_eV": {"r²SCAN": 60.53, "RPBE": 60.54, "PBEsol": 60.53}, "shifts": [{"from": "the substrate's own line", "eV": {"r²SCAN": -0.28, "RPBE": -0.27, "PBEsol": -0.27}, "initial-state_part_in_r²SCAN_eV": -0.41, "final-state_part_in_r²SCAN_eV": 0.13}], "in_r²SCAN": {"bader_charge_without_and_with_the_hole_e": [0.07, -0.1], "correction_for_the_hole's_images_already_included_eV": 0.0}}], "agreement_of_the_functionals": {"shifts_whose_sign_they_agree_on": 6, "shifts_whose_sign_they_disagree_on": 0, "other_shifts_within_0.1_eV_of_zero_in_one_or_more": 1, "their_mean_span": "0.11 eV, or 39% of the shifts' mean size"}, "clean_face's_top_atoms'_binding_energies_in_r²SCAN_eV": ["Ir bonded to 9 Ir, 0.0 Å deep: 60.34", "Ir bonded to 12 Ir, 2.2 Å deep: 60.96"], "structure": {"about": "In Å, with z along the outward normal. The atoms with lines are numbered, and the rest of the species and the slab's nearest atoms follow.", "cell_ang": [[10.844, 0.0, 0.0], [-5.422, 9.391, 0.0], [0.0, 0.0, 21.0]], "atoms": ["Ru1 0.00 0.00 0.00", "C2 -3.63 4.15 0.18", "C3 -1.29 4.64 0.31", "C4 -0.10 1.25 1.84", "Ir5 -2.72 6.26 -1.73", "Ir6 -1.45 -0.85 -1.85", "Ir7 -4.11 3.87 -1.86", "C -1.03 0.17 1.97", "C 1.21 0.70 1.76", "C 1.09 -0.72 1.81", "C -0.29 -1.05 1.96", "H -2.10 0.25 2.04", "H -0.34 2.30 1.82", "H 2.12 1.26 1.61", "H 1.91 -1.41 1.76", "H -0.71 -2.04 2.01", "C -3.43 5.62 0.26", "C -2.26 3.58 0.26", "C -2.04 5.93 0.31", "H -4.22 6.28 0.61", "H -4.40 3.71 0.80", "H -2.09 2.57 0.61", "H -0.30 4.55 0.74", "H -1.61 6.83 0.74", "Ir -1.35 3.89 -1.73", "Ir 0.02 1.63 -1.87", "Ir 1.43 -0.82 -1.87", "Ir -2.72 -3.15 -1.92", "Ir -4.08 -0.80 -1.92", "Ir -6.79 3.89 -1.92", "Ir -5.44 1.54 -1.92", "Ir -2.74 1.52 -1.94", "Ir -0.04 -3.15 -1.94", "Ir -4.07 2.34 -4.09", "Ir -5.42 4.68 -4.09", "Ir -1.35 -2.36 -4.09", "Ir -2.71 0.00 -4.09", "Ir -2.72 4.68 -4.07", "Ir -1.35 8.61 -1.92", "Ir 0.03 6.27 -1.94", "Ir -0.01 -0.02 -4.09", "Ir -4.07 7.03 -4.06", "Ir -1.38 7.01 -4.08", "Ir 1.37 3.89 -1.92"]}, "run_times": ["the ground state of a slab in VASP, in PBEsol and then RPBE and then r²SCAN (85 atoms): 2,344 s on 16 vCPUs (AMD EPYC).", "a core hole of a slab in VASP, in PBEsol and then RPBE and then r²SCAN, 7 runs (85 atoms): 2,031 to 5,317 s each on 16 vCPUs (AMD EPYC, Intel Xeon)."]}